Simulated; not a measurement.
{"formula": "PbV2O6", "space_group": "C2/m", "property": "orbital make-up of the electronic states", "method": {"name": "r²SCAN+rVV10, with Löwdin's projections of the states", "program": "our DFT code", "known_error": "In our tests on 61 crystals, our DFT code and VASP agreed within 0.05 eV on a centre and 1 point on a share nine times in ten, but another choice of orbitals often changes a share by 10 to 60% of itself, and typically moves a centre by 0.1 eV, or by 0.3 for an early metal's d and 0.7 for a metal's p."}, "notes": ["Our DFT code projects the states on free atoms' orbitals, made orthogonal by Löwdin's method, and our own script averages over energy, so counts and shares are approximate.", "A shell's centre is the mean energy of the middle 80% of its filled states, over all its element's atoms, and its marks are the means around their 10% and 90% points. Its count includes its share of the bonds, so a formally empty shell has one too.", "What a shell has below the lowest energy that is counted, as in the 2s bands of N, O and F, is left out, so its count can be short.", "Energies are from the valence-band top, and states are counted down to −12 eV, or −17 for Pb 6s. A shell may have gaps between its marks, so its centre is a mean and needn't be a level. Weight in a distant band can pull a mark far out, and the centre too.", "The shares of the highest filled and the lowest empty state are means over any states that are degenerate with them. Those within 0.3 eV can differ, since a flatter band nearby can outweigh that state.", "The rest of the states lies in shells that aren't named, such as most elements' outer s, or in no orbital, as between the atoms. Most metals' empty p shells aren't projected on, so their neighbours' counts and shares take in part of that weight.", "These states are calculated without spin–orbit coupling, which would split Pb 6p.", "The remaining notes are on the crystal's structure and ground state.", "In our tests on thirteen oxides of pentavalent V, the gap in r²SCAN was from 13% narrower than the measured one to 30% wider, and more often wider."], "caution": "The crystal's structure or ground state is in some doubt; see the notes after the results.", "values": {"filled_shells": {"Pb 6s": {"electrons_per_atom": 1.8, "centre_eV": -4.94, "lower_mark_eV": -7.0, "upper_mark_eV": -0.3}, "Pb 6p": {"electrons_per_atom": 0.8, "centre_eV": -3.58, "lower_mark_eV": -4.8, "upper_mark_eV": -1.4}, "V 3d": {"electrons_per_atom": 2.9, "centre_eV": -3.59, "lower_mark_eV": -5.2, "upper_mark_eV": -1.8}, "O 2p": {"electrons_per_atom": 4.8, "centre_eV": -2.7, "lower_mark_eV": -4.9, "upper_mark_eV": -1.0}}, "shares_within_0.3_eV_of_the_valence_band_top_percent": {"O 2p": 64, "Pb 6s": 21, "V 3d": 11, "Pb 6p": 2, "the rest": 2}, "shares_within_0.3_eV_of_the_conduction_band_bottom_percent": {"V 3d": 77, "O 2p": 15, "Pb 6p": 5, "the rest": 3}, "shares_of_the_highest_filled_state_percent": {"O 2p": 68, "Pb 6s": 19, "V 3d": 10, "Pb 6p": 2, "the rest": 1}, "shares_of_the_lowest_empty_state_percent": {"V 3d": 79, "O 2p": 12, "Pb 6p": 6, "the rest": 3}}, "structure": {"cell": {"a": 15.473, "b": 3.656, "c": 9.349, "beta": 111.14}, "sites": [["Pb", "4i", 0.1243, 0, 0.2201], ["V", "4i", 0.1645, 0, 0.6324], ["V", "4i", 0.395, 0, 0.1535], ["O", "4i", 0.0934, 0, 0.4549], ["O", "4i", 0.11, 0, 0.7928], ["O", "4i", 0.2735, 0, 0.6345], ["O", "4i", 0.3332, 0, 0.3057], ["O", "4i", 0.3325, 0, 0.9711], ["O", "4i", 0.4934, 0, 0.83]], "relaxed_in": "r²SCAN+rVV10", "starting_structure": "a calculated one from the Materials Project"}, "ground_state": {"method": "r²SCAN+rVV10", "program": "our DFT code", "energy_above_hull_meV_per_atom": 12, "magnetic_order": "none"}, "notes_on_the_results": {"notes": ["The remaining notes are on the crystal's structure and ground state.", "The crystal lies 12 meV per atom above another structure of this formula, one built by analogy with a form of PbNb₂O₆, in space group R-3."]}, "run_times": {"this_property": ["Our DFT code, r²SCAN+rVV10 single point with density of states (18 atoms, 147 k-points, 1,792-point k-mesh for the density of states): 56 s on 16 vCPUs (AMD EPYC)."]}}